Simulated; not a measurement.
{"formula": "MnV3O8", "space_group": "Cm", "property": "lattice thermal conductivity", "of": {"temperature_K": 600}, "method": {"name": "the phonons' Boltzmann equation with three-phonon, four-phonon and isotope scattering but none by electrons or spins, and wave-like tunnelling between branches, on forces from r²SCAN+U", "program": "The DFT code, phono3py 4.13 and FourPhonon 1.3, with our own scripts for the force constants", "known_error": "In our test on six metals, against the lattice's part in published calculations that have the electrons' scattering, three came within 15% and three were about 2 to 4 times too high, and four carbides and nitrides that we checked for their high values were 4 to 9 times too high."}, "notes": ["The crystal is taken as perfectly ordered, and any mixing of its elements on one kind of site, as in a solid solution, would usually lower the conductivity, and greatly if their masses differ widely.", "The conductivity is a mean over directions, for the perfect lattice as it is at 0 K, whether or not that survives to this temperature.", "The force constants were fitted to the forces in 142 randomly displaced supercells, without the long-range forces of Born charges, which need a gap.", "The forces are those of the ferromagnetic state that was calculated, at 0 K. Heat that the spins carry is left out, and so is their scattering of phonons. That scattering would lower the lattice's part, above all where the spins are disordered.", "The strongest bonds set the cubic forces' share, which says little of a loosely held atom.", "The carriers' medians are weighted by the heat that each mode carries, and that of the free path needn't be the product of the other two. These medians follow whichever modes still carry the heat, so more scattering can raise them.", "Branches are counted from the lowest at each wavevector.", "The phonons' mesh has 910 wavevectors, and a listed mode's share of the heat is that of all its equivalent wavevectors together. The modes nearest Γ also stand for the longer waves that the mesh misses, so their shares, and those of the lowest frequencies, depend on the mesh.", "Tunnelling between branches is in the conductivity, and is left out of the shares of the heat and of the medians.", "An element's sites are numbered in the order in which the structure lists them.", "The heat capacity and the diffusivity too are the vibrations' alone.", "The supercells' electrons are smeared by 0.2 eV, which weakens any anomaly that comes from the Fermi surface.", "Wavevectors q are in the reciprocal axes of the conventional cell.", "The remaining notes are on the crystal's structure and ground state.", "r²SCAN+U can choose the wrong magnetic order, or give one to a crystal that really has none."], "caution": "Some of these results are doubtful; see the notes after them.", "values": {"conductivity_W_per_m_K": 2.6, "conductivity_by_axis_W_per_m_K": {"a": 2.5, "b": 3.2, "c": 2.0}, "isotopically_pure_conductivity_W_per_m_K": 2.6, "conductivity_in_100_nm_grains_W_per_m_K": 2.2, "conductivity_by_axis_within_one_100_nm_grain_W_per_m_K": {"a": 2.1, "b": 2.8, "c": 1.6}, "frequency_below_which_heat_is_carried_in_100_nm_grains_cm-1": {"50%": 79, "90%": 327}, "percent_of_heat_by_the_lowest_three_branches_in_100_nm_grains": 70, "lattice_thermal_diffusivity_mm2_per_s": 0.79, "isochoric_heat_capacity_MJ_per_m3_K": 3.3, "heat_carriers": {"median_free_path_nm": 12, "median_speed_km_per_s": 3.4, "median_lifetime_ps": 2.6, "percent_of_heat_capacity_that_carries_half_the_heat": 0.47}, "frequency_below_which_heat_is_carried_cm-1": {"50%": 68, "90%": 290}, "percent_of_heat_by_frequency_cm-1": {"0 to 50": 36, "50 to 100": 34, "100 to 150": 9, "150 to 200": 6, "200 to 250": 3, "250 to 300": 3, "300 to 350": 3, "350 to 400": 2, "over 400": 4}, "percent_of_heat_by_branch": {"1": 36, "2": 25, "3": 15, "4": 2, "5": 2, "6": 2, "7 to 36": 17}, "modes_that_carry_the_most_heat": [{"branch": 1, "at": "q = (1/5, 0, 0)", "equivalent_wavevectors": 2, "frequency_cm-1": 21, "speed_km_per_s": 3.5, "lifetime_ps": 63, "percent_of_heat": 4.3}, {"branch": 1, "at": "q = (0, 0, 1/7)", "equivalent_wavevectors": 2, "frequency_cm-1": 26, "speed_km_per_s": 3.3, "lifetime_ps": 42, "percent_of_heat": 3.4}, {"branch": 2, "at": "q = (0, 1/13, 0)", "equivalent_wavevectors": 2, "frequency_cm-1": 23, "speed_km_per_s": 3.4, "lifetime_ps": 36, "percent_of_heat": 3.0}, {"branch": 1, "at": "q = (1/5, 0, −1/7)", "equivalent_wavevectors": 2, "frequency_cm-1": 28, "speed_km_per_s": 3.4, "lifetime_ps": 34, "percent_of_heat": 2.8}, {"branch": 1, "at": "q = (0, 1/13, 0)", "equivalent_wavevectors": 2, "frequency_cm-1": 22, "speed_km_per_s": 3.9, "lifetime_ps": 26, "percent_of_heat": 2.8}, {"branch": 2, "at": "q = (0, 0, 1/7)", "equivalent_wavevectors": 2, "frequency_cm-1": 26, "speed_km_per_s": 3.4, "lifetime_ps": 28, "percent_of_heat": 2.3}, {"branch": 3, "at": "q = (1/5, 0, 0)", "equivalent_wavevectors": 2, "frequency_cm-1": 45, "speed_km_per_s": 7.5, "lifetime_ps": 6.6, "percent_of_heat": 2.1}, {"branch": 1, "at": "q = (1/5, 1/13, 0)", "equivalent_wavevectors": 4, "frequency_cm-1": 31, "speed_km_per_s": 3.7, "lifetime_ps": 12, "percent_of_heat": 1.8}], "heat_capacity_weighted_anharmonic_linewidth_percent_of_frequency": 7.4, "cubic_forces_at_classical_thermal_displacements_percent_of_harmonic": 26, "four_phonon_percent_of_heat_carrying_phonons_scattering": 14, "tunnelling_percent_of_conductivity": 32}, "structure": {"cell": {"a": 11.831, "b": 3.731, "c": 6.534, "beta": 106.17}, "sites": [["Mn", "2a", 0, 0, 0], ["V", "2a", 0.1096, 0, 0.5815], ["V", "2a", 0.3046, 0, 0.0116], ["V", "2a", 0.4094, 0, 0.5826], ["O", "2a", 0.0843, 0, 0.326], ["O", "2a", 0.1566, 0, 0.9528], ["O", "2a", 0.2654, 0, 0.6761], ["O", "2a", 0.3498, 0, 0.3192], ["O", "2a", 0.4662, 0, 0.9521], ["O", "2a", 0.5779, 0, 0.615], ["O", "2a", 0.839, 0, 0.0175], ["O", "2a", 0.9507, 0, 0.6398]], "relaxed_in": "r²SCAN+U (U = 1.7 eV on Mn and 1 eV on V)", "starting_structure": "a calculated one from the Alexandria database"}, "ground_state": {"method": "r²SCAN+U", "program": "dft", "energy_above_hull_meV_per_atom": 47, "magnetic_order": "ferromagnetic", "kind_of_order_is_decided_in_this_method": false}, "notes_on_the_results": {"notes": ["In r²SCAN+U the crystal has no gap, or one of under 0.1 eV. Heat that electrons carry, which is most of a good metal's, is left out, and so is their scattering of phonons. In our test, InAs, InSb and black phosphorus, whose calculated gaps are under 0.1 eV, came within 13% of their measured conductivities. Cu, TiC and θ-TaN came within 15% of the lattice's part in published calculations that have that scattering, but W was 4 times as high. Al was about 2 to 3.5 times as high as published even without it. TiN, HfN, TaC and NbC, which were checked for their high values, were 4 to 9 times as high as published lattice parts.", "The conductivity would be 12% higher without four-phonon scattering, and unchanged in the relaxation-time approximation.", "Our own correction for the longest sound waves, which phono3py's mesh samples poorly, gives 10% of the conductivity.", "The grains' walls are taken to scatter every phonon. The conductivity in grains includes 0.82 W/(m K) of tunnelling, which was calculated again with the walls' scattering added to the modes' widths. The values by axis within one grain include tunnelling.", "Tunnelling isn't calculated again for the mean values without four-phonon scattering and with one isotope of each element, but is held at 0.83 W/(m K).", "By the fitted force constants, the lowest optical mode at Γ is 126 cm⁻¹, moving the atoms mostly along b, with 69% of its kinetic energy on V (50% on V1 and 18% on V2), 18% on O and 13% on Mn; and the lowest mode of the waves that double the cell, at q = (0, 0, 1/2), is 66 cm⁻¹, moving the atoms mostly along a, with 48% of its kinetic energy on V (17% on V1 and 16% on V3), 33% on O and 19% on Mn. A mode can be low because its atoms are heavy, so these shares needn't show which atom is held most loosely.", "At 600 K its phonons are strongly damped. Heat then also shifts their frequencies, which is left out, and can change the value by a third or more.", "A separate calculation of its harmonic spectrum, by frozen waves, found no imaginary mode at its own wavevectors.", "The remaining notes are on the crystal's structure and ground state.", "The magnetic order is undecided, since the lowest states are too close to rank with confidence.", "The crystal comes out as a metal with its U, which suits insulators: a U favours moments, and an order of charges or orbitals that would open a gap can be missed."]}, "run_times": {"this_property": ["Drawing of randomly displaced supercells: 2 s on 4 vCPUs (Intel Xeon).", "r²SCAN+U single point, 146 runs (spin-polarised): from 40 s (36 atoms, 48 k-points) to 22 min (60 atoms, 72 k-points) on 16 vCPUs, summing to 4.1 h.", "phono3py and FourPhonon, phonon Boltzmann transport with three-phonon scattering and randomly sampled four-phonon processes, after a fit of force constants to given forces (12 atoms, 910 three-phonon q-points): 9.8 min on 16 vCPUs (AMD EPYC).", "Together these used 68 vCPU-hours."]}}